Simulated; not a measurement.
{"formula": "BaNi2AsP", "space_group": "I4mm", "property": "optical response and colour of a metal", "method": {"name": "r²SCAN", "program": "dft", "known_error": "In our tests on 21 metals, its reflectance near 633 nm missed the measured one by 4 percentage points in the median, but by 19 to 28 in copper, TiN and AuAl₂, and in an earlier test by 38 in VN."}, "notes": ["The spectrum is that of independent particles, without local fields or spin–orbit coupling. The free electrons' damping isn't calculated, but taken as 0.1 eV. The transitions between bands are smeared by 0.1 eV, and their lifetimes, which would smooth peaks and dips, are left out.", "A reflectance is a flat surface's at normal incidence, and the colour is that of its mirror reflection in daylight. They and ε are means over polarisations. The film is free-standing and has that mean ε, and the sunlight is AM1.5G. The sphere is far smaller than the wavelength, and a value for a range is a mean over photon energy.", "The lowest plasmon is taken as the first energy at which ε₁ rises through zero with an ε₂ under 2, or under 5 if that zero is sharp. The strongest peak of energy loss can lie far higher. Over 8 eV ε₁ often grazes zero, so the plasmon can be many eV wide, and another zero could have counted. Its energy hasn't been tested against measurement."], "structure": {"cell": {"a": 3.983, "c": 12.095}, "sites": [["Ba", "2a", 0, 0, 0], ["Ni", "4b", 0, 0.5, 0.2409], ["As", "2a", 0, 0, 0.3423], ["P", "2a", 0, 0, 0.6578]], "relaxed_in": "r²SCAN", "starting_structure": "a calculated one from the Open Quantum Materials Database"}, "values": {"unscreened_plasma_energy_of_free_electrons_eV": 4.73, "least_unscreened_plasma_energy_over_polarisations_eV": 2.97, "polarisation_of_plasmon_and_onset": "across c", "lowest_plasmon_eV": 12.97, "interband_onset_eV": null, "reflectance_percent": {"450 nm": 31, "550 nm": 32, "633 nm": 38, "650 nm": 39}, "permittivity_at_633_nm": {"ε1": 0.86, "ε2": 6.7}, "interband_ε2": {"0.5 eV": 44, "0.75 eV": 21, "1 eV": 11, "1.25 eV": 7.1, "1.5 eV": 8.1, "2 eV": 6.7, "3 eV": 5.1, "5 eV": 7.6}, "colour_CIELAB": {"L*": 64, "a*": 2, "b*": 2, "C*": 3}, "sunlight_absorbed_by_an_opaque_piece_percent": 48, "daylight_through_a_10_nm_film_percent": 49, "width_of_hyperbolic_range_eV": 0.0, "absorption_of_a_small_sphere_in_water_um2_per_um3": {"400 to 700 nm": 24, "700 to 1350 nm": 13}, "mean_interband_ε2_from_800_to_2500_nm": 15}, "ground_state": {"method": "r²SCAN", "program": "dft", "energy_above_hull_meV_per_atom": 66, "magnetic_order": "none"}, "notes_on_the_results": {"notes": ["The free electrons' plasma energy is 4.73 eV (5.4 across c and 3.0 along c). The plasmon is given for light polarised across c, where the crystal conducts best. That polarisation's ε₁ first rises through zero at 1.78 eV, but with an ε₂ of 6.4 that is too damped to count as a plasmon. The lowest zero that is sharp, or has little loss, is the plasmon at 12.97 eV. By axis, the lowest plasmons are: none under 8 eV (a zero at 1.78 eV is too damped) across c and 2.08 eV along c.", "Up to 8 eV, the mean ε₂ of the transitions between bands has local peaks of 7.5 at 2.3 eV and 8.7 at 4.3 eV. For light polarised across c, the ε₂ of the transitions between bands is already over 1 at 0.3 eV, the lowest energy that is looked at, so no onset is given. A clear window, in which it stays under 1 just above the plasmon, is looked for only where the plasmon lies under 5 eV.", "At 633 nm, by axis, ε is 2.2 + 8.7i across c and −1.8 + 2.8i along c. Depending on the polarisation, it reflects 36% across c and 42% along c, a contrast of 6 points.", "Between 0.5 and 5 eV, a small sphere of it in water absorbs with its most prominent peak at 1.90 eV, where its cross-section for each volume is 31 μm² per μm³ and ε is −2.8 + 3.2i for the polarisation that absorbs most. By 5 eV that cross-section has risen further, to 58. The sphere's plasmon needs ε₁ near −3.5 and a small ε₂.", "From 5.24 eV to 5.82 eV, ε₁ is negative for one polarisation and positive for another, and that is the widest of several such stretches. But to count as hyperbolic it has to be larger in size than ε₂ in both, and no such range is 0.05 eV wide. Within that stretch it comes nearest at 5.48 eV, where ε is 0.91 + 4.7i across c and −1.4 + 7.4i along c."]}, "run_times": {"this_property": ["r²SCAN single point with independent-particle optics (5 atoms, 800 k-points, 400-point k-mesh for the optics, 79 bands, k·p interpolation between the k-points): 53 s on 4 vCPUs (AMD EPYC)."]}}